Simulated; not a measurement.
{"formula": "SnO2", "space_group": "P4_2/mnm", "property": "point defect", "of": {"defect": "Sn vacancy"}, "method": {"name": "r²SCAN supercell at one k-point, searched from several starting structures in PBEsol, corrected for its size, and set against HSE06's band edges, with the energies of the states that are stable or nearly so from a larger supercell of 144 atoms", "program": "VASP 6.6.1, with our DFT code for the band edges and the permittivity, our DFT code for the search for higher spins, and pydefect 0.10.1 for the correction", "known_error": "This sort of defect wasn't checked systematically, but donors' levels deeper than 0.1 eV were 0.4 eV from measured ones on average, and anion vacancies' 0.6 eV; formation energies were 0.5 eV off for Schottky and Frenkel pairs, nearly all in halides, and a like calculation of neutral oxygen vacancies was 0.8 eV off; those tests had no larger supercell."}, "notes": ["Charges from +4 to −4 were calculated, in a supercell of 72 atoms whose images lie 9.5 Å apart. There, at one mean-value k-point, away from Γ, VASP relaxed 54 defect structures with PBEsol, and then, with r²SCAN, the best at each charge that the defect held. A relaxation stops, often at its first step in the second functional, once it is predicted to gain under 4 meV more in the first or 8 meV in the second, and that gain is counted. One that runs out of steps may have up to 50 meV left. The size correction (after Kumagai and Oba) uses a static permittivity of 9.6 to 11.9 by axis.", "At a charge of −2 or above, the vacancy's holes can bond the anions around it in many ways. So further starting structures brought those anions together, or moved one towards the empty site. The most promising new structures, if any, were also relaxed in r²SCAN, and count where it finds them clearly lower. A still lower one isn't ruled out.", "O₂ is taken as no richer than at 1000 K and 1 bar, and all else is at 0 K.", "The remaining notes are on the crystal's structure and ground state.", "The gap of an oxide of Zn, Cd, In or tetravalent Sn in r²SCAN is often half the real one."], "values": {"host_band_gap_eV": 2.84, "stable_charges": null, "transition_levels": [{"charges": "+4/+1", "above_valence_band_eV": null, "below_conduction_band_eV": null}, {"charges": "+1/0", "above_valence_band_eV": null, "below_conduction_band_eV": null}, {"charges": "0/-2", "above_valence_band_eV": null, "below_conduction_band_eV": null}, {"charges": "-2/-3", "above_valence_band_eV": null, "below_conduction_band_eV": null}, {"charges": "-3/-4", "above_valence_band_eV": null, "below_conduction_band_eV": null}], "formation_energy_with_fermi_level_at_valence_band_top_eV": {"+4": 6.21, "+2": 7.22, "+1": null, "0": 9.0, "-2": null, "-3": null, "-4": 18.03}, "formation_energy_with_fermi_level_in_mid_gap_eV": 9.0, "growth_for_these_energies": {"favours_the_defect": "most", "chemical_potentials_from_elements_at_0_K_eV": {"Sn": -3.41}, "in_equilibrium_with": ["O₂ gas at 1000 K and 1 bar"]}, "opposite_growth": {"chemical_potentials_from_elements_at_0_K_eV": {"Sn": 0.0}, "in_equilibrium_with": ["elemental Sn"], "adds_to_formation_energy_eV": 3.41}, "unpaired_electrons": {"+4": 0, "+1": 1, "0": 0, "-2": 2, "-3": 1, "-4": 0}}, "structure": {"cell": {"a": 4.76, "c": 3.201}, "sites": [["Sn", "2a", 0, 0, 0], ["O", "4f", 0.3059, 0.3059, 0]], "relaxed_in": "r²SCAN", "starting_structure": "a measured one from the Crystallography Open Database"}, "ground_state": {"method": "r²SCAN", "program": "our DFT code", "energy_above_hull_meV_per_atom": 0, "magnetic_order": "none"}, "notes_on_the_results": {"notes": ["Aligned by the mean electrostatic potential, HSE06's valence-band top lies 0.90 eV below r²SCAN's, and its conduction-band bottom 0.15 eV above r²SCAN's, whose gap is 1.80 eV with the supercell's settings. These values leave out spin–orbit coupling, which hardly changes the ground state's gap. Unless it is said below, a deep level stays put while those edges move, so its depth changes by that edge's shift.", "With r²SCAN, VASP also relaxed the states that are stable or nearly so in a larger supercell, of 144 atoms whose images lie 13.5 Å apart, and corrected them likewise. That changed their energies by +0.37 eV at +4, +0.17 eV at +3, +0.13 eV at +2, −0.02 eV at +1, −0.03 eV at 0, +0.03 eV at −1, +0.07 eV at −2, +0.14 eV at −3, +0.31 eV at −3 with the hole trapped and +0.28 eV at −4. The results include those changes, while the structures, the relaxation that follows a capture and any other state's energy are the first cell's. Counting from the valence-band top, the first cell alone gave (+4/+1) at 0.61 eV; (+1/0) at 1.35 eV; (0/−3) unsettled at 2.02 eV; (−3/−4) at 2.66 eV. Not all of that is settled. A still larger cell might move (+4/+1) and (−2/−3) by up to as much again, either way.", "At a charge of −4, its 6 nearest O (at first 2.06 Å away) move about 0.15 Å outwards. At a charge of −3, with one unpaired electron and 86% of the atoms' spin on six O, its 6 nearest O (at first 2.06 Å away) move about 0.1 Å outwards. At a charge of −2, with two unpaired electrons and 84% of the atoms' spin on six O, its 6 nearest O (at first 2.06 Å away) move about 0.1 Å outwards. At a charge of 0, one O atom nearby moves 2.0 Å, into the empty site, and then has 2 O at 1.43 to 1.51 Å. At a charge of +1, with one unpaired electron and 71% of the atoms' spin on three O, one O atom nearby moves 2.1 Å, into the empty site, and then has 2 O at 1.43 to 1.46 Å.", "Where a closed shell's last filled and first empty orbitals lay close in energy and were at least partly localised, our DFT code relaxed it in r²SCAN both without spin and as a triplet, in the first supercell. For the charge of +2, where they lay 0.34 eV apart, the triplet was then relaxed in VASP too, and there it lies 0.18 eV lower than the closed shell, and so takes its place. The spins' order may differ in the larger supercell, where they weren't compared. No state with opposed spins and no net moment was sought.", "The following capture's numbers are only for information, and aren't settled, since the energy of one of its two charges isn't. At a charge of +1 the defect can capture an electron from the conduction-band bottom, which frees 1.50 eV. The atoms then move, by 1.2 amu^½ Å in mass-weighted distance, and give 0.54 eV to phonons, so the emission peaks at 0.96 eV. Of that relaxation, 0.28 eV is the correction for the cell's size, mostly for the ions' polarisation beyond it. The motion and its forces are only those within the cell. By the forces that set off that motion, the phonons' mean energy is 63 meV, and so the Huang–Rhys factor is 8.6. That makes the band 0.44 eV wide at half its height in the cold, and 0.47 eV at 300 K. The two states' parabolas cross 0.42 eV up, which is the classical barrier to capture without light. Any error in HSE06's gap passes into these energies. Stiff modes rule the phonons' mean energy, so the Huang–Rhys factor is a lower bound. In our tests in GaN, this method's emission peaks were 0.15 to 0.9 eV too low.", "This method gives each carrier all of its band edge's move from r²SCAN to HSE06, or none of it, though a carrier may really take a part. Carriers that several atoms near the defect share, or that spread widely only in the larger supercell, are given none, which may leave the calculated state too low at a charge of +3, +2, +1, −1, −2 and −3. So the energy at a charge of +3, +1, −1, −2 or −3 turns on that, and isn't settled. That leaves the list of stable charges and the levels (+4/+1), (+1/0), (0/−2), (−2/−3) and (−3/−4) unsettled.", "These numbers aren't settled, and are only for information. The charges that came out stable are +4, +1, 0, −2, −3 and −4. With the Fermi level at the valence-band top, the formation energy came out at 6.85 eV at a charge of +3, 7.66 eV at +1, 11.36 eV at −1, 13.22 eV at −2 and 15.37 eV at −3. Counted from the valence-band top, the runs put the level (+4/+1) at 0.48 eV, the level (+1/0) at 1.34 eV, the level (0/−2) at 2.11 eV, the level (−2/−3) at 2.15 eV and the level (−3/−4) at 2.65 eV.", "The size correction reaches 4.2 eV in the first supercell, so the energy at a charge of −2, −3 and −4 is less sure. Its structure at a charge of +4 isn't described here, and may differ by bonds that are broken or made. Each charge's spin was chosen at a k-point that splits degenerate levels, and in PBEsol unless another came close there or a triplet was run as above, so a higher one may be the true one. Only the nearest neighbours are listed, so longer bonds may be left out. HSE06 often makes so wide a gap too narrow, by a few tenths of an eV or, in the widest, by over 2 eV, so levels may lie further from one edge or both than is given, and one just inside the true gap may be missed. The edges' error also passes into the formation energies of charged states, and of those with a shallow or localised carrier."]}, "run_times": {"this_property": ["Our DFT code, r²SCAN single point (6 atoms, 175 k-points): 2 s on 4 vCPUs (AMD EPYC).", "Our DFT code, HSE06 single point (6 atoms, 175 k-points): 9 s on 16 vCPUs (AMD EPYC).", "Our DFT code, r²SCAN single point with band energies (6 atoms, 250 k-points, bands at 4 k-points): 5 s on 4 vCPUs (AMD EPYC).", "Our DFT code, r²SCAN DFPT Γ-point phonons, permittivity and Born charges with their ground state (6 atoms, 192 k-points, further k-points of its own for the field's response): 4 s on one H100 GPU.", "pydefect, finite-size charge corrections, 72 runs: 1 to 4 s each on 4 vCPUs, summing to 2.9 min.", "Our DFT code, r²SCAN relaxation of a supercell's atoms, to compare its spins, 2 runs (71 atoms, 1 k-point): 1.8 min (5 steps) and 18 min (spin-polarised, 11 steps) on 4 vCPUs (Intel Xeon).", "Its runs, timed or not, include those on the perfect crystal, and any on an element, but not those behind its hull of competing phases."]}}